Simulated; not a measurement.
{"formula": "La5AsTe4", "space_group": "I4/mmm", "property": "electron–phonon coupling and superconductivity", "method": {"name": "Harmonic phonons and their coupling to the electrons by linear response in PBEsol, with spin–orbit coupling, and then the isotropic Eliashberg equations, with an assumed μ* of 0.13, the conventional value (arXiv:cond-mat/9604124), which we take at the phonons' root mean square energy", "program": "dft", "known_error": "In our tests on 11 heavy superconductors it gave 0.4 to 3.4 times the measured transition temperatures, and typically 0.8 times."}, "notes": ["The mesh of phonons stands for a supercell 13 Å wide. The electrons' smearing of 0.4 eV, with which the phonons were calculated, can hide a weak charge-density wave. For the sums over the Fermi surface, the phonons and their coupling were interpolated onto a much denser mesh.", "A transition temperature of zero means that none was found down to 0.1 K.", "It's in PBEsol since we don't run r²SCAN's linear response with spin–orbit coupling."], "caution": "Some of these results are doubtful; see the notes after them.", "structure": {"cell": {"a": 4.52, "c": 32.171}, "sites": [["La", "2a", 0, 0, 0], ["La", "4e", 0, 0, 0.2034], ["La", "4e", 0, 0, 0.4073], ["As", "2b", 0, 0, 0.5], ["Te", "4e", 0, 0, 0.101], ["Te", "4e", 0, 0, 0.3042]], "relaxed_in": "r²SCAN+rVV10", "starting_structure": "a calculated one from the Alexandria database"}, "values": {"electron_phonon_coupling_lambda": 0.32, "lambda_by_the_element_that_moves": {"La": 0.19, "As": 0.02, "Te": 0.11}, "three_lowest_branches_share_of_lambda_percent": 14, "most_strongly_coupled_share_of_the_zone_that_gives_half_of_lambda_percent": 45, "superconducting_temperature_K": 0.0, "superconducting_temperature_at_other_mu_star_K": {"0.10": 0, "0.16": 0}, "superconducting_temperature_anisotropic_K": 0.0, "sommerfeld_coefficient_with_phonon_enhancement_mJ_per_K2_per_mol_of_formula_units": 18, "states_of_both_spins_at_fermi_level_per_eV_per_atom": 0.59, "plasma_energy_eV": 4.1, "root_mean_square_fermi_speed_1e6_m_per_s": 0.59, "coupling_weighted_logarithmic_mean_phonon_energy_meV": 10, "coupling_weighted_root_mean_square_phonon_energy_meV": 12, "lambda_times_mean_square_phonon_energy_meV2": 47, "phonon_energy_below_which_half_of_lambda_lies_meV": 11, "highest_phonon_energy_meV": 22}, "ground_state": {"method": "r²SCAN+rVV10", "program": "dft", "energy_above_hull_meV_per_atom": 22, "magnetic_order": "none"}, "notes_on_the_results": {"notes": ["The values aren't for the structure given, but for the one to which it relaxes again in PBEsol without dispersion forces or spin–orbit coupling, where its volume is 3.3% smaller.", "With an eighth of the points on the mesh for the Fermi surface, λ comes out 2% lower. The full mesh's density of states is within 3% of the converged one. The phonons' own mesh wasn't refined. The phonons were calculated directly at none of the wavevectors that would double the primitive cell, so an instability there could be missed."]}, "run_times": {"this_property": ["PBEsol single point, 2 runs (10 atoms): 5 s (25 k-points) and 44 s (288 k-points) on 4 vCPUs (Intel Xeon).", "PBEsol relaxation (10 atoms, 128 k-points, 5 steps): 23 s on 4 vCPUs (Intel Xeon).", "PBEsol relaxation (10 atoms, 288 k-points, 4 steps): 19 s on 16 vCPUs (Intel Xeon).", "PBEsol+SOC DFPT electron–phonon coupling with its ground state, Boltzmann resistivity and Eliashberg equations (10 atoms, 72 k-points, 9-point q-mesh, 1,944-point fine k- and q-mesh): 92 min on 60 vCPUs (Intel Xeon).", "Together these used 92 vCPU-hours."]}}